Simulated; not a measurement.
{"material": "TiN on Ge(110)", "family": "metallic compounds on silicon and germanium", "design": {"semiconductor": "Ge", "face": "(110)", "contact": "TiN"}, "name": "TiN on Ge(110)", "semiconductor": "Ge", "semiconductor_face": "(110)", "contact": "TiN", "contact_structure": "rock salt", "contact_space_group": "Fm-3m", "spin": "none, so any magnetic order is left out", "terminating_element": null, "segregated_element": null, "method": "Periodic cells of alternating semiconductor and contact, each with two interfaces and its own orientation of the contact, which takes the strain. The learned potential PET-MAD chose each cell's endings and arrangement. Our DFT code then relaxed all but the semiconductor's middle in r²SCAN (PAW, 480 eV). A barrier joins r²SCAN's Fermi level to the bulk's HSE06 band edges through the electrostatic potential in that middle, with spin–orbit coupling in the valence edge. It and the interface energy are means of the cell's two interfaces. The interface energy is against the bulk semiconductor and the strained contact, whose strain energy is the learned potential's, at the chemical potentials given, which are in the middle of any range that is left free, and against the pure element for any added atoms. That with no reservoir has each cell at the potentials that favour it least, of those that the two crystals allow. A relaxation has settled once its forces are under 0.12 eV/Å and the next step promises under 0.03 eV, or once they are under 0.35 eV/Å and two steps have gained under 0.03 eV.", "check_against_measurements": {"summary": "This method failed its comparison with measurements on such contacts. Against published barriers of 12 compound contacts on Si and Ge, half of them sputtered nitrides and most with one reading, it was 0.30 eV off (root mean square). The difference between two contacts was 0.36 eV off, which is worse than the 0.26 eV of predicting none, and had the right sign in only 7 of 18 pairs that differ by 0.2 eV or more. Three of the nitrides, including the worst miss, had an amorphous layer at the interface, which the calculation lacks, but it fails without them too. SiGe and interface energies are unchecked. So these values are this method's, and aren't known to be a real contact's.", "properties": {}}, "known_limit": "In the comparison with measurements, six of the seven contacts on Ge whose electron barriers were calculated under 0.35 eV measure 0.49 to 0.60 eV. So a low calculated electron barrier on Ge, or a high one for holes, is probably not a real contact's.", "notes": ["every interface is clean and at 0 K; the search lets the outer 3 to 4 Å of each crystal mix, which for a reactive metal can take up most or all of the contact, as that may be only 11 Å thick", "the search is short and can miss the lowest arrangement, and the barriers have no image lowering or band bending", "the k-mesh is shifted to leave out the zone's centre, so states at a band's very edge aren't sampled; a negative barrier means that the Fermi level lies in the band, and its size is rough", "VASP supplied the band edges' small steps from the k-mesh to the true extrema, and the spin–orbit shift"], "caution": "Some of these results are doubtful; see the notes after them.", "electron_barrier_eV": 0.72, "hole_barrier_eV": -0.07, "hse06_band_gap_eV": 0.65, "interface_energy_J_per_m2": 1.84, "interface_energy_with_no_reservoir_J_per_m2": 2.36, "values_are": "means over the cells", "cells_without_a_result": 0, "barrier_standard_error_eV": 0.1, "barrier_standard_error_is": "from the 0.14 eV by which such a contact's cells usually scatter", "chemical_potentials_against_the_elements_eV": {"Ge": 0.0, "Ti": -1.95, "N": -1.95}, "cells": [{"contact_face": "(100)", "contact_strains_percent": [0.6, -5.2], "area_angstrom2": 68.3, "formula": "Ge78N56Ti56", "electron_barrier_eV": 0.72, "hole_barrier_eV": -0.07, "interface_energy_J_per_m2": 1.71, "k_mesh": [6, 2, 1], "largest_force_eV_per_angstrom": 0.039, "relaxation_settled": true, "thickest_mixed_layer_angstrom": 0.0, "contact_atoms": 112, "contact_atoms_over_3.6_angstrom_from_the_semiconductors": 80, "structure_from_the_learned_potential": {"lattice_angstrom": [[0.0, 5.676, 0.0], [-12.04, 0.0, 0.0], [-2.027, -0.006, 42.43]], "species": ["N", "N", "Ti", "Ti", "N", "N", "Ti", "N", "N", "N", "Ti", "N", "Ti", "Ti", "Ti", "Ti", "Ti", "Ti", "N", "N", "N", "N", "Ti", "Ti", "Ti", "Ti", "Ti", "Ti", "N", "N", "N", "N", "Ge", "Ge", "Ge", "Ge", "Ge", "Ge", "Ge", "Ge", "Ge", "Ge", "Ge", "Ge", "Ge", "Ge", "Ge", "Ge", "Ge", "Ge", "Ge", "Ge", "Ge", "Ge", "Ge", "Ge", "Ge", "Ge", "Ge", "Ge", "Ge", "Ge", "Ge", "Ge", "Ge", "Ge", "Ge", "Ge", "Ge", "Ge", "Ge", "Ge", "Ge", "Ge", "Ge", "Ge", "Ge", "Ge", "Ge", "Ge", "Ge", "Ge", "Ge", "Ge", "Ge", "Ge", "Ge", "Ge", "Ge", "Ge", "Ge", "Ge", "Ge", "Ge", "Ge", "Ge", "Ge", "Ge", "Ge", "Ge", "Ge", "Ge", "Ge", "Ge", "Ge", "Ge", "Ge", "Ge", "Ge", "Ge", "N", "N", "N", "N", "Ti", "Ti", "Ti", "Ti", "Ti", "Ti", "N", "N", "N", "N", "Ti", "Ti", "Ti", "Ti", "Ti", "Ti", "N", "N", "N", "N", "Ti", "N", "Ti", "Ti", "Ti", "N", "N", "N", "N", "N", "N", "N", "N", "N", "N", "N", "Ti", "Ti", "Ti", "Ti", "Ti", "Ti", "Ti", "Ti", "N", "N", "N", "N", "N", "N", "N", "N", "Ti", "Ti", "Ti", "Ti", "Ti", "Ti", "Ti", "Ti", "N", "N", "N", "N", "N", "N", "N", "N", "Ti", "Ti", "Ti", "Ti", "Ti", "Ti", "Ti", "Ti"], "cartesian_positions_angstrom": [[-10.046, 2.128, -16.918], [-4.026, 4.968, -16.918], [-8.536, 3.543, -16.956], [-11.56, 3.542, -16.955], [-10.046, 4.967, -16.897], [-1.011, 4.97, -16.897], [-2.516, 3.556, -16.956], [-7.041, 4.97, -16.899], [-1.021, 2.127, -16.899], [-7.031, 2.127, -16.897], [-5.54, 3.557, -16.956], [-4.026, 2.13, -16.897], [-11.557, 0.717, -16.94], [-8.538, 0.717, -16.94], [-2.518, 0.706, -16.94], [-5.538, 0.706, -16.94], [-10.047, 4.957, -14.834], [-4.028, 2.142, -14.836], [-8.536, 3.534, -14.859], [-11.555, 3.534, -14.859], [-5.535, 3.566, -14.861], [-2.517, 3.565, -14.861], [-4.027, 4.982, -14.77], [-10.046, 2.118, -14.77], [-1.001, 4.965, -14.752], [-7.053, 4.966, -14.751], [-7.02, 2.131, -14.752], [-1.033, 2.131, -14.753], [-2.524, 0.703, -14.774], [-8.544, 0.72, -14.775], [-11.548, 0.72, -14.774], [-5.528, 0.703, -14.773], [-10.032, 2.876, -12.127], [-4.011, 4.23, -12.126], [-0.042, 4.338, -12.085], [-6.063, 2.763, -12.089], [-7.984, 4.346, -12.092], [-1.962, 2.76, -12.09], [-10.034, 1.461, -10.095], [-4.016, 5.641, -10.093], [-6.024, 1.409, -10.051], [-2.005, 1.409, -10.05], [-0.002, 0.015, -10.046], [-8.028, 0.014, -10.048], [-10.032, 2.828, -8.043], [-6.015, 2.829, -8.04], [-2.01, 2.829, -8.04], [0.004, 4.267, -8.04], [-8.028, 4.267, -8.041], [-4.012, 4.269, -8.044], [-2.007, 1.419, -6.02], [-10.033, 1.419, -6.02], [-6.02, 1.419, -6.02], [0.0, 0.0, -6.02], [-8.027, 0.0, -6.02], [-4.013, 0.0, -6.02], [0.0, 4.257, -4.013], [-8.027, 4.257, -4.013], [-4.013, 4.257, -4.013], [-10.033, 2.838, -4.013], [-6.02, 2.838, -4.013], [-2.007, 2.838, -4.013], [-10.033, 1.419, -2.007], [-6.02, 1.419, -2.007], [-2.007, 1.419, -2.007], [-8.027, 0.0, -2.007], [-4.013, 0.0, -2.007], [0.0, 0.0, -2.007], [-8.027, 4.257, 0.0], [-4.013, 4.257, 0.0], [0.0, 4.257, 0.0], [-6.02, 2.838, 0.0], [-2.007, 2.838, 0.0], [-10.033, 2.838, 0.0], [-6.02, 1.419, 2.007], [-2.007, 1.419, 2.007], [-10.033, 1.419, 2.007], [-4.013, 0.0, 2.007], [0.0, 0.0, 2.007], [-8.027, 0.0, 2.007], [-4.013, 4.257, 4.013], [0.0, 4.257, 4.013], [-8.027, 4.257, 4.013], [-2.007, 2.838, 4.013], [-10.033, 2.838, 4.013], [-6.02, 2.838, 4.013], [-2.007, 1.419, 6.02], [-10.033, 1.419, 6.02], [-6.02, 1.419, 6.02], [0.0, 0.0, 6.02], [-8.027, 0.0, 6.02], [-4.013, 0.0, 6.02], [-8.026, 4.266, 8.04], [-0.003, 4.267, 8.044], [-4.02, 4.266, 8.041], [-10.04, 2.828, 8.04], [-2.006, 2.828, 8.041], [-6.024, 2.826, 8.044], [-8.032, 0.011, 10.049], [-10.038, 1.403, 10.047], [-2.014, 1.403, 10.048], [-4.019, 5.686, 10.05], [-0.006, 5.632, 10.098], [-6.026, 1.46, 10.098], [-8.081, 4.336, 12.087], [-2.058, 2.749, 12.085], [-9.993, 2.746, 12.088], [-3.971, 4.34, 12.09], [-0.003, 4.215, 12.13], [-6.024, 2.874, 12.13], [-7.557, 0.713, 14.773], [-4.554, 0.712, 14.774], [-10.574, 0.695, 14.774], [-1.537, 0.694, 14.774], [-9.085, 2.123, 14.755], [-3.027, 2.124, 14.758], [-9.047, 4.958, 14.757], [-3.065, 4.958, 14.757], [-6.055, 2.111, 14.772], [-0.036, 4.972, 14.773], [-10.566, 3.555, 14.86], [-1.545, 3.556, 14.861], [-4.546, 3.526, 14.861], [-7.565, 3.526, 14.861], [-0.038, 2.132, 14.839], [-6.057, 4.95, 14.841], [-7.567, 0.71, 16.942], [-1.546, 0.696, 16.942], [-10.567, 0.697, 16.942], [-4.547, 0.709, 16.942], [-9.06, 4.962, 16.897], [-0.036, 2.122, 16.898], [-3.04, 2.119, 16.898], [-6.056, 4.959, 16.899], [-10.565, 3.548, 16.958], [-3.05, 4.962, 16.9], [-4.545, 3.534, 16.959], [-7.569, 3.534, 16.959], [-1.548, 3.548, 16.959], [-9.07, 2.119, 16.9], [-0.035, 4.96, 16.919], [-6.055, 2.121, 16.919], [-1.541, 3.54, 19.095], [-10.57, 3.54, 19.095], [-7.561, 3.54, 19.095], [-4.55, 3.54, 19.095], [-1.541, 0.702, 19.086], [-10.57, 0.703, 19.086], [-7.561, 0.702, 19.086], [-4.55, 0.702, 19.087], [-0.037, 4.961, 19.056], [-9.068, 4.961, 19.052], [-6.057, 4.961, 19.043], [-3.046, 4.961, 19.052], [-0.037, 2.122, 19.043], [-9.066, 2.122, 19.053], [-6.057, 2.122, 19.057], [-3.048, 2.122, 19.052], [-0.034, 2.121, 21.21], [-9.064, 2.121, 21.215], [-6.054, 2.121, 21.22], [-3.044, 2.121, 21.215], [-0.034, 4.96, 21.22], [-9.064, 4.96, 21.214], [-6.054, 4.96, 21.21], [-3.044, 4.96, 21.215], [-10.571, 3.542, 21.217], [-7.56, 3.542, 21.217], [-4.551, 3.542, 21.217], [-1.54, 3.542, 21.217], [-10.571, 0.704, 21.217], [-7.56, 0.704, 21.217], [-4.551, 0.704, 21.217], [-1.54, 0.704, 21.217], [-10.569, 0.704, 23.344], [-7.559, 0.704, 23.344], [-4.549, 0.704, 23.344], [-1.539, 0.704, 23.344], [-10.569, 3.542, 23.336], [-7.559, 3.542, 23.336], [-4.549, 3.542, 23.336], [-1.539, 3.542, 23.336], [-9.066, 2.123, 23.382], [-6.056, 2.123, 23.391], [-3.045, 2.123, 23.382], [-0.036, 2.123, 23.377], [-9.065, 4.963, 23.381], [-6.056, 4.963, 23.377], [-3.046, 4.963, 23.382], [-0.036, 4.962, 23.391]]}, "structure_relaxed_in_r2scan": {"lattice_angstrom": [[0.0, 5.676, 0.0], [-12.04, 0.0, 0.0], [-2.025, -0.007, 42.335]], "species": ["N", "N", "Ti", "Ti", "N", "N", "Ti", "N", "N", "N", "Ti", "N", "Ti", "Ti", "Ti", "Ti", "Ti", "Ti", "N", "N", "N", "N", "Ti", "Ti", "Ti", "Ti", "Ti", "Ti", "N", "N", "N", "N", "Ge", "Ge", "Ge", "Ge", "Ge", "Ge", "Ge", "Ge", "Ge", "Ge", "Ge", "Ge", "Ge", "Ge", "Ge", "Ge", "Ge", "Ge", "Ge", "Ge", "Ge", "Ge", "Ge", "Ge", "Ge", "Ge", "Ge", "Ge", "Ge", "Ge", "Ge", "Ge", "Ge", "Ge", "Ge", "Ge", "Ge", "Ge", "Ge", "Ge", "Ge", "Ge", "Ge", "Ge", "Ge", "Ge", "Ge", "Ge", "Ge", "Ge", "Ge", "Ge", "Ge", "Ge", "Ge", "Ge", "Ge", "Ge", "Ge", "Ge", "Ge", "Ge", "Ge", "Ge", "Ge", "Ge", "Ge", "Ge", "Ge", "Ge", "Ge", "Ge", "Ge", "Ge", "Ge", "Ge", "Ge", "Ge", "N", "N", "N", "N", "Ti", "Ti", "Ti", "Ti", "Ti", "Ti", "N", "N", "N", "N", "Ti", "Ti", "Ti", "Ti", "Ti", "Ti", "N", "N", "N", "N", "Ti", "N", "Ti", "Ti", "Ti", "N", "N", "N", "N", "N", "N", "N", "N", "N", "N", "N", "Ti", "Ti", "Ti", "Ti", "Ti", "Ti", "Ti", "Ti", "N", "N", "N", "N", "N", "N", "N", "N", "Ti", "Ti", "Ti", "Ti", "Ti", "Ti", "Ti", "Ti", "N", "N", "N", "N", "N", "N", "N", "N", "Ti", "Ti", "Ti", "Ti", "Ti", "Ti", "Ti", "Ti"], "cartesian_positions_angstrom": [[-10.047, 2.126, -16.88], [-4.027, 4.97, -16.88], [-8.528, 3.542, -16.884], [-11.565, 3.541, -16.884], [-10.047, 4.967, -16.842], [-1.012, 4.969, -16.861], [-2.509, 3.555, -16.884], [-7.042, 4.97, -16.862], [-1.022, 2.127, -16.862], [-7.032, 2.127, -16.861], [-5.545, 3.555, -16.884], [-4.027, 2.13, -16.841], [-11.561, 0.714, -16.887], [-8.532, 0.715, -16.888], [-2.512, 0.706, -16.888], [-5.541, 0.706, -16.887], [-10.048, 4.951, -14.77], [-4.028, 2.146, -14.769], [-8.535, 3.531, -14.838], [-11.559, 3.53, -14.837], [-5.539, 3.567, -14.837], [-2.515, 3.565, -14.838], [-4.026, 4.981, -14.721], [-10.046, 2.116, -14.721], [-0.979, 4.965, -14.662], [-7.074, 4.967, -14.663], [-6.999, 2.131, -14.662], [-1.054, 2.129, -14.664], [-2.524, 0.7, -14.764], [-8.544, 0.72, -14.764], [-11.55, 0.721, -14.765], [-5.53, 0.7, -14.765], [-10.034, 2.92, -12.128], [-4.014, 4.176, -12.128], [-0.046, 4.379, -12.099], [-6.066, 2.716, -12.098], [-7.98, 4.375, -12.101], [-1.96, 2.721, -12.101], [-10.033, 1.481, -10.1], [-4.013, 5.614, -10.099], [-6.017, 1.401, -10.039], [-2.009, 1.405, -10.04], [0.004, 0.017, -10.039], [-8.03, 0.014, -10.039], [-10.033, 2.83, -8.037], [-6.014, 2.831, -8.037], [-2.013, 2.832, -8.037], [0.006, 4.262, -8.037], [-8.033, 4.262, -8.037], [-4.013, 4.265, -8.037], [-2.007, 1.419, -6.02], [-10.033, 1.419, -6.02], [-6.02, 1.419, -6.02], [0.0, 0.0, -6.02], [-8.027, 0.0, -6.02], [-4.013, 0.0, -6.02], [0.0, 4.257, -4.013], [-8.027, 4.257, -4.013], [-4.013, 4.257, -4.013], [-10.033, 2.838, -4.013], [-6.02, 2.838, -4.013], [-2.007, 2.838, -4.013], [-10.033, 1.419, -2.007], [-6.02, 1.419, -2.007], [-2.007, 1.419, -2.007], [-8.027, 0.0, -2.007], [-4.013, 0.0, -2.007], [0.0, 0.0, -2.007], [-8.027, 4.257, 0.0], [-4.013, 4.257, 0.0], [0.0, 4.257, 0.0], [-6.02, 2.838, 0.0], [-2.007, 2.838, 0.0], [-10.033, 2.838, 0.0], [-6.02, 1.419, 2.007], [-2.007, 1.419, 2.007], [-10.033, 1.419, 2.007], [-4.013, 0.0, 2.007], [0.0, 0.0, 2.007], [-8.027, 0.0, 2.007], [-4.013, 4.257, 4.013], [0.0, 4.257, 4.013], [-8.027, 4.257, 4.013], [-2.007, 2.838, 4.013], [-10.033, 2.838, 4.013], [-6.02, 2.838, 4.013], [-2.007, 1.419, 6.02], [-10.033, 1.419, 6.02], [-6.02, 1.419, 6.02], [0.0, 0.0, 6.02], [-8.027, 0.0, 6.02], [-4.013, 0.0, 6.02], [-8.023, 4.263, 8.04], [-0.002, 4.266, 8.04], [-4.022, 4.263, 8.04], [-10.042, 2.831, 8.04], [-2.003, 2.831, 8.04], [-6.022, 2.829, 8.04], [-8.026, 0.016, 10.045], [-10.039, 1.405, 10.046], [-2.007, 1.401, 10.044], [-4.021, 5.687, 10.048], [-0.003, 5.613, 10.108], [-6.024, 1.481, 10.106], [-8.078, 4.377, 12.107], [-2.059, 2.712, 12.109], [-9.99, 2.719, 12.112], [-3.972, 4.371, 12.11], [-0.007, 4.174, 12.138], [-6.027, 2.915, 12.138], [-7.555, 0.715, 14.781], [-4.549, 0.714, 14.778], [-10.569, 0.694, 14.778], [-1.535, 0.694, 14.781], [-9.098, 2.123, 14.677], [-3.003, 2.124, 14.676], [-9.024, 4.959, 14.676], [-3.078, 4.961, 14.678], [-6.05, 2.11, 14.734], [-0.03, 4.974, 14.735], [-10.56, 3.558, 14.853], [-1.544, 3.56, 14.851], [-4.54, 3.525, 14.852], [-7.564, 3.523, 14.851], [-0.034, 2.139, 14.787], [-6.054, 4.945, 14.786], [-7.566, 0.708, 16.903], [-1.546, 0.699, 16.904], [-10.557, 0.7, 16.904], [-4.537, 0.708, 16.904], [-9.057, 4.963, 16.876], [-0.032, 2.123, 16.858], [-3.037, 2.121, 16.876], [-6.052, 4.961, 16.858], [-10.554, 3.548, 16.901], [-3.047, 4.963, 16.879], [-4.534, 3.535, 16.9], [-7.57, 3.535, 16.9], [-1.55, 3.549, 16.901], [-9.067, 2.12, 16.879], [-0.032, 4.964, 16.895], [-6.052, 2.12, 16.895], [-1.537, 3.54, 19.044], [-10.567, 3.541, 19.044], [-7.557, 3.543, 19.044], [-4.547, 3.542, 19.044], [-1.538, 0.704, 19.04], [-10.566, 0.704, 19.04], [-7.557, 0.703, 19.04], [-4.547, 0.703, 19.04], [-0.032, 4.959, 19.047], [-9.059, 4.96, 19.061], [-6.052, 4.961, 19.026], [-3.045, 4.96, 19.062], [-0.032, 2.122, 19.026], [-9.065, 2.122, 19.062], [-6.052, 2.124, 19.047], [-3.039, 2.122, 19.061], [-0.032, 2.121, 21.172], [-9.062, 2.122, 21.176], [-6.052, 2.121, 21.181], [-3.042, 2.122, 21.176], [-0.032, 4.962, 21.181], [-9.062, 4.961, 21.176], [-6.052, 4.962, 21.172], [-3.042, 4.961, 21.176], [-10.57, 3.541, 21.176], [-7.554, 3.542, 21.177], [-4.55, 3.541, 21.176], [-1.534, 3.541, 21.176], [-10.569, 0.704, 21.176], [-7.555, 0.704, 21.176], [-4.549, 0.704, 21.177], [-1.535, 0.704, 21.176], [-10.566, 0.703, 23.312], [-7.557, 0.704, 23.312], [-4.547, 0.704, 23.312], [-1.538, 0.703, 23.312], [-10.567, 3.542, 23.308], [-7.557, 3.54, 23.308], [-4.547, 3.54, 23.308], [-1.537, 3.542, 23.308], [-9.059, 2.122, 23.291], [-6.052, 2.122, 23.326], [-3.045, 2.122, 23.291], [-0.032, 2.124, 23.306], [-9.065, 4.96, 23.291], [-6.052, 4.959, 23.306], [-3.039, 4.96, 23.291], [-0.032, 4.961, 23.326]]}}, {"contact_face": "(311)", "contact_strains_percent": [5.6, -3.2], "area_angstrom2": 91.1, "formula": "Ge100N54Ti60", "electron_barrier_eV": 0.73, "hole_barrier_eV": -0.08, "interface_energy_J_per_m2": 1.98, "k_mesh": [4, 2, 1], "largest_force_eV_per_angstrom": 0.101, "relaxation_settled": true, "thickest_mixed_layer_angstrom": 0.0, "contact_atoms": 114, "contact_atoms_over_3.6_angstrom_from_the_semiconductors": 72, "structure_from_the_learned_potential": {"lattice_angstrom": [[4.013, 5.676, 0.0], [-12.04, 5.676, 0.0], [-1.586, 0.56, 37.969]], "species": ["N", "N", "N", "N", "N", "N", "Ti", "Ti", "Ti", "Ti", "Ti", "Ti", "N", "N", "N", "N", "N", "N", "Ti", "Ti", "Ti", "Ti", "Ti", "Ti", "N", "N", "N", "N", "N", "N", "Ti", "Ti", "Ti", "Ti", "Ti", "Ti", "Ge", "Ge", "Ge", "Ge", "Ge", "Ge", "Ge", "Ge", "Ge", "Ge", "Ge", "Ge", "Ge", "Ge", "Ge", "Ge", "Ge", "Ge", "Ge", "Ge", "Ge", "Ge", "Ge", "Ge", "Ge", "Ge", "Ge", "Ge", "Ge", "Ge", "Ge", "Ge", "Ge", "Ge", "Ge", "Ge", "Ge", "Ge", "Ge", "Ge", "Ge", "Ge", "Ge", "Ge", "Ge", "Ge", "Ge", "Ge", "Ge", "Ge", "Ge", "Ge", "Ge", "Ge", "Ge", "Ge", "Ge", "Ge", "Ge", "Ge", "Ge", "Ge", "Ge", "Ge", "Ge", "Ge", "Ge", "Ge", "Ge", "Ge", "Ge", "Ge", "Ge", "Ge", "Ge", "Ge", "Ge", "Ge", "Ge", "Ge", "Ge", "Ge", "Ge", "Ge", "Ge", "Ge", "Ge", "Ge", "Ge", "Ge", "Ge", "Ge", "Ge", "Ge", "Ge", "Ge", "Ge", "Ge", "Ge", "Ge", "Ti", "Ti", "Ti", "Ti", "Ti", "Ti", "N", "N", "N", "N", "N", "N", "Ti", "Ti", "Ti", "Ti", "Ti", "Ti", "N", "N", "N", "N", "N", "N", "Ti", "Ti", "Ti", "Ti", "Ti", "Ti", "N", "N", "N", "N", "N", "N", "Ti", "Ti", "Ti", "Ti", "Ti", "Ti", "N", "N", "N", "N", "N", "N", "Ti", "Ti", "Ti", "Ti", "Ti", "Ti", "N", "N", "N", "N", "N", "N", "Ti", "Ti", "Ti", "Ti", "Ti", "Ti", "N", "N", "N", "N", "N", "N", "Ti", "Ti", "Ti", "Ti", "Ti", "Ti"], "cartesian_positions_angstrom": [[-8.35, 10.258, -16.462], [-7.671, 7.416, -16.448], [-2.327, 7.425, -16.444], [-0.979, 1.753, -16.445], [-1.656, 4.581, -16.445], [-7.006, 4.584, -16.438], [1.967, 5.65, -15.855], [-9.402, 8.429, -15.862], [-3.374, 5.634, -15.855], [-2.716, 2.756, -15.849], [-8.734, 5.62, -15.832], [-4.06, 8.46, -15.832], [0.966, 3.832, -15.156], [-4.396, 3.823, -15.156], [-5.726, 9.505, -15.115], [-5.07, 6.663, -15.12], [-10.418, 6.66, -15.116], [0.281, 6.658, -15.098], [-7.491, 10.517, -14.57], [-1.509, 7.641, -14.537], [-6.173, 4.828, -14.524], [-6.866, 7.645, -14.523], [-0.161, 1.973, -14.515], [-0.809, 4.83, -14.506], [-8.489, 8.696, -13.979], [2.889, 5.912, -13.946], [-1.802, 3.027, -13.94], [-3.143, 8.718, -13.926], [-7.821, 5.898, -13.922], [-2.472, 5.886, -13.926], [2.047, 4.153, -13.467], [-3.36, 4.134, -13.456], [-4.071, 6.962, -13.374], [-8.682, 4.169, -13.333], [-9.426, 6.974, -13.345], [-2.692, 1.307, -13.296], [-6.888, 10.46, -11.984], [0.062, 4.843, -11.924], [0.825, 2.516, -11.876], [-5.31, 4.889, -11.882], [-4.616, 2.491, -11.859], [-5.871, 8.164, -11.849], [-2.036, 1.38, -10.42], [-7.978, 5.493, -10.408], [-10.01, 7.046, -10.045], [-4.062, 5.843, -10.006], [-1.916, 7.167, -10.007], [-8.019, 11.303, -9.96], [-6.156, 7.097, -9.73], [0.012, 5.71, -9.696], [-2.006, 2.716, -8.19], [-8.031, 4.351, -8.134], [-3.941, 4.265, -8.074], [-10.024, 8.483, -8.024], [-6.02, 2.923, -8.024], [-8.056, 9.908, -7.976], [-6.015, 8.625, -7.895], [-0.028, 4.128, -7.911], [-6.02, 7.095, -6.02], [-2.007, 7.095, -6.02], [-10.033, 7.095, -6.02], [-2.007, 1.419, -6.02], [-8.027, 5.676, -6.02], [-4.013, 5.676, -6.02], [0.0, 0.0, -6.02], [0.0, 5.676, -6.02], [-8.027, 4.257, -4.013], [-4.013, 4.257, -4.013], [-8.027, 9.932, -4.013], [0.0, 4.257, -4.013], [-6.02, 8.514, -4.013], [-6.02, 2.838, -4.013], [2.007, 2.838, -4.013], [-2.007, 2.838, -4.013], [-6.02, 7.095, -2.007], [-2.007, 7.095, -2.007], [-10.033, 7.095, -2.007], [-2.007, 1.419, -2.007], [-8.027, 5.676, -2.007], [-4.013, 5.676, -2.007], [0.0, 0.0, -2.007], [0.0, 5.676, -2.007], [-8.027, 4.257, 0.0], [-4.013, 4.257, 0.0], [-8.027, 9.932, 0.0], [0.0, 4.257, 0.0], [-6.02, 8.514, 0.0], [-6.02, 2.838, 0.0], [2.007, 2.838, 0.0], [-2.007, 2.838, 0.0], [-6.02, 7.095, 2.007], [-2.007, 7.095, 2.007], [-10.033, 7.095, 2.007], [-2.007, 1.419, 2.007], [-8.027, 5.676, 2.007], [-4.013, 5.676, 2.007], [0.0, 0.0, 2.007], [0.0, 5.676, 2.007], [-8.027, 4.257, 4.013], [-4.013, 4.257, 4.013], [-8.027, 9.932, 4.013], [0.0, 4.257, 4.013], [-6.02, 8.514, 4.013], [-6.02, 2.838, 4.013], [2.007, 2.838, 4.013], [-2.007, 2.838, 4.013], [-6.02, 7.095, 6.02], [-2.007, 7.095, 6.02], [-10.033, 7.095, 6.02], [-2.007, 1.419, 6.02], [-8.027, 5.676, 6.02], [-4.013, 5.676, 6.02], [0.0, 0.0, 6.02], [0.0, 5.676, 6.02], [-4.019, 4.146, 7.897], [2.032, 2.964, 7.912], [-1.979, 2.862, 7.974], [-8.022, 4.174, 8.021], [-0.012, 4.287, 8.026], [-6.086, 8.508, 8.072], [-2.003, 8.419, 8.133], [-8.027, 10.05, 8.191], [-10.045, 7.058, 9.698], [-3.88, 5.671, 9.732], [-2.007, 1.458, 9.952], [-8.112, 5.61, 10.0], [-5.969, 6.935, 10.007], [-0.02, 5.724, 10.047], [-2.062, 7.276, 10.408], [0.03, 0.029, 10.422], [-4.135, 4.605, 11.854], [-4.692, 7.889, 11.869], [-9.392, 4.611, 11.868], [1.21, 4.582, 11.868], [-10.065, 7.934, 11.92], [-3.116, 2.318, 11.977], [-11.323, 5.786, 13.295], [-0.576, 5.792, 13.346], [-5.328, 2.923, 13.336], [-5.931, 5.804, 13.373], [-6.641, 8.634, 13.452], [-0.003, 2.942, 13.466], [-7.527, 6.884, 13.922], [-2.182, 6.872, 13.917], [-8.199, 9.742, 13.933], [-6.855, 4.05, 13.922], [-0.849, 1.183, 13.941], [-1.51, 4.073, 13.973], [-9.184, 7.942, 14.507], [2.205, 5.122, 14.518], [-3.131, 5.125, 14.522], [-8.488, 5.128, 14.536], [-3.822, 7.944, 14.529], [-2.502, 2.254, 14.567], [-10.274, 6.113, 15.097], [0.425, 6.11, 15.116], [-4.923, 6.107, 15.118], [-4.267, 3.265, 15.114], [-5.596, 8.948, 15.155], [1.083, 3.264, 15.156], [-1.266, 7.148, 15.832], [-7.282, 10.015, 15.845], [-5.94, 4.31, 15.832], [-6.624, 7.137, 15.853], [0.075, 1.446, 15.854], [-0.596, 4.339, 15.862], [-8.334, 8.19, 16.443], [3.029, 5.342, 16.444], [-2.984, 8.187, 16.437], [-2.32, 5.354, 16.447], [-7.663, 5.346, 16.443], [-1.64, 2.513, 16.46], [-9.384, 6.382, 17.035], [1.986, 3.541, 17.039], [1.318, 6.381, 17.044], [-3.371, 3.544, 17.043], [-4.038, 6.38, 17.035], [-4.703, 9.223, 17.042], [0.982, 1.753, 17.727], [0.31, 4.593, 17.73], [-0.361, 7.431, 17.721], [-5.043, 4.592, 17.722], [-5.71, 7.432, 17.727], [-6.376, 10.269, 17.728], [-7.43, 8.467, 18.348], [3.942, 5.627, 18.344], [-0.742, 2.79, 18.35], [-1.414, 5.633, 18.347], [-2.081, 8.468, 18.341], [-6.762, 5.629, 18.343], [-9.131, 9.502, 18.984], [-1.774, 0.989, 18.984], [-2.445, 3.828, 18.983], [-3.114, 6.666, 18.984], [-7.794, 3.827, 18.984], [-8.462, 6.664, 18.983], [-9.5, 4.862, 19.628], [-10.167, 7.697, 19.622], [1.201, 4.864, 19.619], [-3.484, 2.027, 19.625], [-4.151, 4.863, 19.621], [-4.82, 7.701, 19.627], [-11.216, 5.899, 20.245], [0.152, 3.061, 20.236], [-0.518, 5.901, 20.24], [-5.201, 3.061, 20.238], [-5.867, 5.898, 20.24], [-6.534, 8.737, 20.245], [-7.544, 6.95, 20.936], [-8.212, 9.786, 20.926], [-0.861, 1.274, 20.926], [-1.529, 4.114, 20.932], [-2.199, 6.947, 20.936], [-6.88, 4.108, 20.929]]}, "structure_relaxed_in_r2scan": {"lattice_angstrom": [[4.013, 5.676, 0.0], [-12.04, 5.676, 0.0], [-1.599, 0.547, 37.978]], "species": ["N", "N", "N", "N", "N", "N", "Ti", "Ti", "Ti", "Ti", "Ti", "Ti", "N", "N", "N", "N", "N", "N", "Ti", "Ti", "Ti", "Ti", "Ti", "Ti", "N", "N", "N", "N", "N", "N", "Ti", "Ti", "Ti", "Ti", "Ti", "Ti", "Ge", "Ge", "Ge", "Ge", "Ge", "Ge", "Ge", "Ge", "Ge", "Ge", "Ge", "Ge", "Ge", "Ge", "Ge", "Ge", "Ge", "Ge", "Ge", "Ge", "Ge", "Ge", "Ge", "Ge", "Ge", "Ge", "Ge", "Ge", "Ge", "Ge", "Ge", "Ge", "Ge", "Ge", "Ge", "Ge", "Ge", "Ge", "Ge", "Ge", "Ge", "Ge", "Ge", "Ge", "Ge", "Ge", "Ge", "Ge", "Ge", "Ge", "Ge", "Ge", "Ge", "Ge", "Ge", "Ge", "Ge", "Ge", "Ge", "Ge", "Ge", "Ge", "Ge", "Ge", "Ge", "Ge", "Ge", "Ge", "Ge", "Ge", "Ge", "Ge", "Ge", "Ge", "Ge", "Ge", "Ge", "Ge", "Ge", "Ge", "Ge", "Ge", "Ge", "Ge", "Ge", "Ge", "Ge", "Ge", "Ge", "Ge", "Ge", "Ge", "Ge", "Ge", "Ge", "Ge", "Ge", "Ge", "Ge", "Ge", "Ti", "Ti", "Ti", "Ti", "Ti", "Ti", "N", "N", "N", "N", "N", "N", "Ti", "Ti", "Ti", "Ti", "Ti", "Ti", "N", "N", "N", "N", "N", "N", "Ti", "Ti", "Ti", "Ti", "Ti", "Ti", "N", "N", "N", "N", "N", "N", "Ti", "Ti", "Ti", "Ti", "Ti", "Ti", "N", "N", "N", "N", "N", "N", "Ti", "Ti", "Ti", "Ti", "Ti", "Ti", "N", "N", "N", "N", "N", "N", "Ti", "Ti", "Ti", "Ti", "Ti", "Ti", "N", "N", "N", "N", "N", "N", "Ti", "Ti", "Ti", "Ti", "Ti", "Ti"], "cartesian_positions_angstrom": [[-8.357, 10.245, -16.473], [-7.674, 7.408, -16.449], [-2.33, 7.412, -16.45], [-0.983, 1.741, -16.448], [-1.667, 4.566, -16.459], [-7.008, 4.573, -16.448], [1.981, 5.63, -15.876], [-9.377, 8.443, -15.869], [-3.35, 5.616, -15.875], [-2.697, 2.765, -15.86], [-8.716, 5.609, -15.856], [-4.041, 8.455, -15.86], [0.961, 3.816, -15.154], [-4.39, 3.813, -15.148], [-5.729, 9.491, -15.132], [-5.062, 6.652, -15.126], [-10.411, 6.652, -15.119], [0.286, 6.645, -15.114], [-7.513, 10.483, -14.598], [-1.511, 7.613, -14.56], [-6.196, 4.791, -14.551], [-6.881, 7.62, -14.54], [-0.2, 1.934, -14.535], [-0.835, 4.803, -14.54], [-8.485, 8.679, -13.951], [2.893, 5.882, -13.949], [-1.798, 3.014, -13.935], [-3.14, 8.706, -13.932], [-7.816, 5.878, -13.932], [-2.478, 5.861, -13.931], [2.035, 4.142, -13.493], [-3.354, 4.115, -13.45], [-4.061, 6.965, -13.413], [-8.686, 4.144, -13.374], [-9.413, 6.952, -13.376], [-2.691, 1.289, -13.334], [-6.794, 10.497, -11.967], [0.121, 4.87, -11.96], [0.794, 2.488, -11.886], [-5.292, 4.95, -11.887], [-4.681, 2.45, -11.924], [-5.84, 8.141, -11.875], [-2.006, 1.406, -10.376], [-7.985, 5.534, -10.37], [-10.046, 7.1, -10.0], [-4.088, 5.84, -9.94], [-1.914, 7.156, -9.999], [-8.014, 11.29, -9.972], [-6.17, 7.126, -9.736], [0.025, 5.711, -9.721], [-1.994, 2.719, -8.157], [-8.037, 4.355, -8.119], [-3.946, 4.243, -8.041], [-10.026, 8.517, -7.985], [-6.031, 2.923, -8.015], [-8.051, 9.917, -7.966], [-6.019, 8.631, -7.891], [-0.031, 4.147, -7.917], [-6.02, 7.095, -6.02], [-2.007, 7.095, -6.02], [-10.033, 7.095, -6.02], [-2.007, 1.419, -6.02], [-8.027, 5.676, -6.02], [-4.013, 5.676, -6.02], [0.0, 0.0, -6.02], [0.0, 5.676, -6.02], [-8.027, 4.257, -4.013], [-4.013, 4.257, -4.013], [-8.027, 9.932, -4.013], [0.0, 4.257, -4.013], [-6.02, 8.514, -4.013], [-6.02, 2.838, -4.013], [2.007, 2.838, -4.013], [-2.007, 2.838, -4.013], [-6.02, 7.095, -2.007], [-2.007, 7.095, -2.007], [-10.033, 7.095, -2.007], [-2.007, 1.419, -2.007], [-8.027, 5.676, -2.007], [-4.013, 5.676, -2.007], [0.0, 0.0, -2.007], [0.0, 5.676, -2.007], [-8.027, 4.257, 0.0], [-4.013, 4.257, 0.0], [-8.027, 9.932, 0.0], [0.0, 4.257, 0.0], [-6.02, 8.514, 0.0], [-6.02, 2.838, 0.0], [2.007, 2.838, 0.0], [-2.007, 2.838, 0.0], [-6.02, 7.095, 2.007], [-2.007, 7.095, 2.007], [-10.033, 7.095, 2.007], [-2.007, 1.419, 2.007], [-8.027, 5.676, 2.007], [-4.013, 5.676, 2.007], [0.0, 0.0, 2.007], [0.0, 5.676, 2.007], [-8.027, 4.257, 4.013], [-4.013, 4.257, 4.013], [-8.027, 9.932, 4.013], [0.0, 4.257, 4.013], [-6.02, 8.514, 4.013], [-6.02, 2.838, 4.013], [2.007, 2.838, 4.013], [-2.007, 2.838, 4.013], [-6.02, 7.095, 6.02], [-2.007, 7.095, 6.02], [-10.033, 7.095, 6.02], [-2.007, 1.419, 6.02], [-8.027, 5.676, 6.02], [-4.013, 5.676, 6.02], [0.0, 0.0, 6.02], [0.0, 5.676, 6.02], [-4.013, 4.137, 7.887], [2.039, 2.95, 7.915], [-1.98, 2.857, 7.962], [-8.01, 4.172, 8.011], [-0.005, 4.256, 7.987], [-6.083, 8.529, 8.04], [-1.994, 8.417, 8.114], [-8.037, 10.05, 8.155], [-10.056, 7.056, 9.715], [-3.857, 5.647, 9.724], [-2.011, 1.48, 9.96], [-8.108, 5.621, 9.988], [-5.936, 6.936, 9.941], [0.016, 5.675, 10.004], [-2.05, 7.243, 10.364], [-0.0, 0.008, 10.374], [-4.159, 4.632, 11.867], [-4.7, 7.829, 11.872], [-9.333, 4.652, 11.917], [1.255, 4.613, 11.873], [-10.118, 7.904, 11.95], [-3.213, 2.276, 11.957], [-11.316, 5.81, 13.327], [-0.579, 5.826, 13.366], [-5.321, 2.956, 13.374], [-5.932, 5.81, 13.405], [-6.638, 8.661, 13.44], [0.012, 2.959, 13.485], [-7.515, 6.915, 13.922], [-2.177, 6.898, 13.924], [-8.196, 9.762, 13.926], [-6.854, 4.069, 13.925], [-0.847, 1.219, 13.94], [-1.507, 4.097, 13.943], [-9.158, 7.973, 14.529], [2.246, 5.167, 14.528], [-3.111, 5.156, 14.53], [-8.481, 5.163, 14.551], [-3.798, 7.984, 14.546], [-2.48, 2.292, 14.589], [-10.279, 6.132, 15.106], [0.419, 6.125, 15.11], [-4.93, 6.124, 15.118], [-4.262, 3.286, 15.126], [-5.602, 8.964, 15.138], [1.087, 3.284, 15.146], [-1.275, 7.166, 15.849], [-7.295, 10.011, 15.852], [-5.952, 4.322, 15.853], [-6.641, 7.161, 15.866], [0.068, 1.472, 15.868], [-0.615, 4.333, 15.861], [-8.324, 8.211, 16.449], [3.032, 5.36, 16.439], [-2.982, 8.204, 16.44], [-2.317, 5.369, 16.44], [-7.661, 5.366, 16.442], [-1.633, 2.532, 16.464], [-9.379, 6.412, 17.033], [1.983, 3.548, 17.038], [1.321, 6.399, 17.044], [-3.374, 3.559, 17.049], [-4.035, 6.399, 17.028], [-4.712, 9.239, 17.034], [0.976, 1.761, 17.736], [0.308, 4.603, 17.733], [-0.364, 7.438, 17.728], [-5.046, 4.599, 17.733], [-5.71, 7.44, 17.733], [-6.381, 10.277, 17.734], [-7.443, 8.463, 18.352], [3.936, 5.634, 18.345], [-0.75, 2.798, 18.345], [-1.423, 5.632, 18.346], [-2.09, 8.466, 18.34], [-6.772, 5.634, 18.343], [-9.137, 9.501, 18.983], [-1.781, 0.987, 18.984], [-2.451, 3.825, 18.985], [-3.122, 6.665, 18.983], [-7.801, 3.825, 18.984], [-8.467, 6.66, 18.985], [-9.5, 4.86, 19.63], [-10.166, 7.694, 19.624], [1.2, 4.852, 19.625], [-3.485, 2.017, 19.623], [-4.146, 4.862, 19.618], [-4.817, 7.692, 19.628], [-11.225, 5.887, 20.242], [0.144, 3.047, 20.236], [-0.524, 5.889, 20.233], [-5.208, 3.05, 20.234], [-5.878, 5.886, 20.236], [-6.542, 8.727, 20.236], [-7.556, 6.925, 20.941], [-8.216, 9.765, 20.919], [-0.872, 1.25, 20.924], [-1.533, 4.1, 20.93], [-2.211, 6.913, 20.934], [-6.879, 4.086, 20.935]]}}], "notes_on_the_results": {"notes": ["at hole barriers under 0.02 eV the Fermi level is inside r²SCAN's own valence band, whose holes may hold the barrier up", "the search could add or remove atoms at the chemical potentials given, as if from a reservoir, and the interface energy includes what that gained; had the two crystals been their only source, with pure elements left over, the same cells would give 2.36 J/m², or less if those elements reacted in turn"]}, "run_times": ["structure search with the learned potential PET-MAD, 7 runs (118 to 247 atoms): 355 to 1,104 s each on 16 vCPUs (AMD EPYC, Intel Xeon).", "r²SCAN relaxation in our DFT code, 2 runs (190 to 214 atoms): 258 to 330 s each on 16 vCPUs (AMD EPYC, Intel Xeon).", "r²SCAN single point in our DFT code (190 atoms): 398 s on 60 vCPUs (AMD EPYC).", "r²SCAN single point in our DFT code (214 atoms): 163 s on 60 vCPUs (AMD EPYC)."]}